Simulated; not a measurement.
{"step": "Si2H6* → 2 SiH3*", "covered_by": "N(CH3)2*, 3 in the cell, or 2.7 a nm²", "face": "Mo(110)", "about": "Part of a network of reactions for the thermal atomic layer deposition of Mo on itself. The slab was cut from the crystal at rev-vdW-DF2's lattice (a = 3.149 Å), and is 6.7 Å thick, with its lowest 50% of atoms held. In rev-vdW-DF2's tests of this slab with Cl, CO and an adatom, a finer k-mesh than the energies' moved an energy of adsorption by up to 0.03 eV (1.5%), a wider cell (where the site was the same) by 0.02 eV (0.8%), and more held layers by 0.02 eV (0.9%), where the percentages are of those energies' mean size. ", "method": "Plane-wave PAW DFT in our DFT code. rev-vdW-DF2 made the structures and vibrations, from starts that learned potentials proposed, and r²SCAN+rVV10, optB88-vdW and RPBE are single points on those structures. optB88-vdW is close kin to rev-vdW-DF2, so their agreement shows little. RPBE has no dispersion, so it binds large fragments too weakly, to the slab and to each other. A star marks what is adsorbed. Energies are electronic, with no zero-point energy unless they say so. PET-MAD ran with D3 dispersion. The slab is Mo64, with its lowest 32 atoms held, in a cell of 1.12 nm² by 27.5 Å, with a dipole correction. Its k-mesh is 2×2 shifted for structures and 3×3 for energies, which are extrapolated from a Gaussian smearing of 0.2 eV. Each energy had a search for lower electronic states. rev-vdW-DF2's also tested for a magnet, and the other methods have spin only where it found one. In a bond or a structure the slab's atoms are marked (s) and the layer's (l), and z is from the slab's highest atom under the layer alone. Atoms count as bonded within 1.22 times the sum of their covalent radii plus 0.1 Å, and hollows of different stacking aren't told apart. Wavenumbers are with the slab held still, so by the reduced mass the stretch of a bond to one of its atoms is too low, by up to about half where that atom is much the lighter. The layer is held still too, so the stretch of a heavy atom's bond to one of its light atoms can be several times too low. The layer's copies are spectators, and whatever the equation names is added to them. Every structure has that same count, which stay whole on the slab but are arranged anew, and its energy is taken against the layer alone, as its own search arranged it, which needn't be the lowest way. What is added can squeeze the spectators into the rest of a small cell, which can cost more than on a wide face at this coverage. Only a metal atom that is added, bare or in a complex, may bond to spectators, and not if one of its ligands is their like. Any other bond to one counts as another species, and so as another step. Whether such a layer would form, or last at a process's temperature, isn't tested here. Each reactant and product is at its lowest found, in a cell of its own with the whole layer. But Si2H6* was sought by landing the free molecule, so a lower form may lie behind a barrier. A path may pass through such a form, and the values still count from the given one.", "the_layer_alone_in_rev-vdW-DF2": {"copies_by_their_bonds": {"N to 2 Mo": 3}}, "search": "The learned potential PET-MAD began 36 scans and 80 guesses with the bonds half made, and refined the lowest. DFT tried 4 of its lowest paths, and a lower one may exist. Moves between sites, of the spectators too, are taken to be faster than the step.", "known_errors": ["Against 15 barriers of small molecules on Ru, Rh, Ir and NiAl, derived from measurements (three are those of functionals that match molecular beams, one of them RPBE), the mean absolute error was 0.41 eV (46% of the mean size) in rev-vdW-DF2, 0.50 (55%) in r²SCAN+rVV10, 0.35 (39%) in optB88-vdW and 0.16 (18%) in RPBE. On average rev-vdW-DF2 put the 7 from the gas 0.56 eV (77%) too low, the 5 splittings on the surface 0.29 eV (31%) too low and the 3 recombinations 0.28 eV (22%) too high. In rev-vdW-DF2, 29 differences between them of over 0.2 eV (0.87 on average) were 58% off, and 86% had the right sign. So rev-vdW-DF2 missed our pass mark (0.2 eV and 25%, with differences under 50% off and 85% right in sign). RPBE met it. Trends between faces are barely tested. No measured case had a halogen, a precursor or a large ligand, or was on Mo or a silicide.", "That check is of clean faces. Among spectators only two values were checked, water's binding among O on Ru and CO's barrier to burning among O on Rh (with 0.44 of a layer, against the measured 0.5), and the mean absolute error was 0.18 eV (20% of the mean size) in rev-vdW-DF2, 0.33 (37%) in r²SCAN+rVV10, 0.18 (21%) in optB88-vdW and 0.27 (30%) in RPBE. These are too few for a pass.", "A lower arrangement may exist. A fragment that is no step's reactant has seldom had such a start.", "Of 161 random states and tops on covered faces, a search twice as long from another seed found one lower by over 0.1 eV for 29 (18%), by 1.12 eV at most, and only a higher one for 25. It found one for 1 of the 2 that had none.", "In 14 random cases with no spin in the narrower cells, VASP's r²SCAN+rVV10 gave the saddles' heights over their two ends within 0.008 eV of this program's on average (1.0% of their mean size), and 0.04 eV at worst."], "outcome": "On the lowest proposed path DFT couldn't converge this step's saddle, so the barrier is only an estimate, which may be too high or too low. The top is no stationary point: DFT relaxed it with its reacting coordinates held where PET-MAD's path was highest, and with springs on any other bond within the adsorbate that was about to part. ", "in_rev-vdW-DF2": {"apart": {"SiH3*": "Si to 4 Mo; H to 1 Mo (×2)"}, "at_the_top": {"bonds_to_the_slab_Å": "none, and the nearest contact is 3.74 Å", "own_bonds_Å": {"Si1–H2": 1.49, "Si1–H3": 1.5, "Si1–H4": 1.5, "Si1–Si5": 2.41, "Si5–H6": 1.5, "Si5–H7": 1.5, "Si5–H8": 1.49}, "bader_charge_e": -0.02, "bader_charges_e": {"Si1": 1.96, "H2": -0.65, "H3": -0.65, "H4": -0.65, "Si5": 1.92, "H6": -0.65, "H7": -0.65, "H8": -0.65}, "work_function_eV": {"the_layer_alone": 3.48, "with_it": 3.56}, "wavenumbers_cm-1": "23 34 45 60 86 109 182 365 369 374 601 605 806 881 908 912 923 926 2123 2141 2144 2149 2156 2158", "to_the_nearest_spectators_Å": ["H3–H(l) 2.95", "Si1–H(l) 3.07", "Si1–H(l) 3.21"], "structure_Å": "Si1 0.00 0.00 4.82; H2 -1.03 -0.98 5.27; H3 1.36 -0.54 5.15; H4 -0.11 0.19 3.34; Si5 -0.33 2.07 5.99; H6 -1.62 2.71 5.59; H7 0.77 3.04 5.70; H8 -0.36 1.84 7.47; H(l) 3.03 -2.04 3.24; H(l) -2.58 0.55 3.25; H(l) 2.22 1.66 3.19"}}, "notes": ["Si2H6* has no energy on this layer, as no state was found in which both stay whole, with no bond between them that would count as another species."], "run_times": ["a search for a fragment's layers with the learned potential PET-MAD (136 atoms): 2,316 s on 16 vCPUs (AMD EPYC).", "anneals by molecular dynamics, and relaxations with a learned potential, and not DFT (91 atoms): 99 s on one shared H100.", "relaxations with a learned potential, and not DFT (91 atoms): 2 s on one shared H100.", "rev-vdW-DF2 relaxation of a slab in our DFT code, 4 runs (91 atoms): 76 to 99 s each on 16 vCPUs (AMD EPYC).", "rev-vdW-DF2 single point on a slab in our DFT code, with a search for lower electronic states, 4 runs (91 to 99 atoms): 42 to 1,585 s each on 16 vCPUs (AMD EPYC, Intel Xeon).", "a search for a fragment's poses with the learned potential PET-MAD (72 atoms): 119 s on 16 vCPUs (AMD EPYC).", "a search for a fragment's poses among spectators with the learned potential PET-MAD (99 atoms): 424 s on 16 vCPUs (AMD EPYC).", "a search for a step's saddles with the learned potential PET-MAD (99 atoms): 5,101 s on 16 vCPUs (Intel Xeon).", "rev-vdW-DF2 search for a saddle and its ends in our DFT code, with the learned potential PET-MAD choosing the steps (99 atoms): 2,937 s on 16 vCPUs (Intel Xeon).", "r²SCAN+rVV10 single point on a slab in our DFT code, with a search for lower electronic states, 2 runs (91 to 99 atoms): 344 to 398 s each on 16 vCPUs (Intel Xeon).", "optB88-vdW single point on a slab in our DFT code, with a search for lower electronic states, 2 runs (91 to 99 atoms): 96 to 157 s each on 16 vCPUs (Intel Xeon).", "RPBE single point on a slab in our DFT code, with a search for lower electronic states, 2 runs (91 to 99 atoms): 57 to 86 s each on 16 vCPUs (AMD EPYC).", "rev-vdW-DF2 force constants of an adsorbate by finite differences in our DFT code, 2 runs (99 atoms): 548 to 1,082 s each on 16 vCPUs (AMD EPYC, Intel Xeon)."]}